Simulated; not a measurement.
{"film": "amorphous In–Ga–Zn oxide (In:Ga:Zn = 10:1:1)", "defect": "one added H", "method": "Plane-wave PAW DFT in VASP 6.6.1, with the potentials In_d, Ga_d_GW, Zn, O and H, at 450 eV, in a periodic amorphous cell of about 72 metal atoms, made self-consistent at the one k-point (¼, ¼, ¼). Each run begins with a rough one in PBEsol, which in a charged cell gives a BRMIX warning, as it starts from neutral atoms. Every run is a single point at a structure that r²SCAN relaxed in our DFT code, in a cell that a learned potential had quenched. A defect's structure is a minimum from a search about one site. It needn't be the lowest there, nor its charge the stable one. The cell has one defect for about 100 O, and a uniform background cancels any charge. Its O are matched to the perfect film's by the least movement, which also names any vacant site, and a distance from the defect is from the nearest of that site and its H. r²SCAN and LAK are meta-GGAs, and HSE06 is a screened hybrid. A quadrupole coupling, as NMR sees it, is C_Q = eQV_zz/h, where V_zz is the largest principal value in size of the electric field gradient at the nucleus, with the atoms at rest and no spin. η is that tensor's asymmetry, from 0 to 1, and near 1 the sign of C_Q means little. Q is 2.85783 for ²H, −25.58 for ¹⁷O, 772 for ¹¹⁵In, 107 for ⁷¹Ga and 122 for ⁶⁷Zn, in mb (Pyykkö, Mol. Phys. 116, 1328, 2018), the last good to 8%. The cores are frozen, so their polarisation is left out. The atoms described are any H, any hydroxyl's O, the nearest metal to any H on metal and, where electrons are trapped, the nearby metal or pair of metals whose spheres gain most s electrons in r²SCAN. Beside an H, those must also match the metals that hold the electrons in our DFT code. If that leaves no O or no metal, the most changed one is added, which is that within 4 Å whose 1s level the defect moves most, up or down. In, Ga and Zn count as bonded to O within 2.65, 2.35 and 2.5 Å, and to H within 2.45, 2.2 and 2.25, and H to O within 1.3.", "film's_making": "The film is modelled by 7 cubic, periodic and stoichiometric cells of 177 atoms, with no surface and no hydrogen of their own. A learned potential cooled each from a melt, at 30 K/ps from 1,900 to 700 K, at no pressure. Most compositions were cooled more slowly, but those like this one then tend to crystallise. 1 more of this film's cells was dropped for beginning to crystallise. r²SCAN relaxed the cells to zero pressure, though a cube keeps a shear stress of about 1 GPa, and aged them: it put a vacancy (neutral, and +2) or a proton at each O, or a hydride beside each metal atom, relaxed, undid that and relaxed again, and kept any form that was over 0.04 eV lower with no O–O or metal–metal bond. A wider search can still find lower ones. A sputtered or ALD film isn't made so, and its structure may differ.", "known_errors": "Against PySCF's r²SCAN with all electrons in 11 small molecules, the gradients at In, Ga and Zn were on average 10 to 12% too small with the usual potentials, and 2 to 4% with semicore ones, which free the next s and p shells. With either they were about 4% too small at O, and 3% too large at H. In four cells of amorphous InGaZnO₄, semicore potentials raised In's by 10%, Ga's by 9% and Zn's by 4%. No value here is corrected for that. In five defects' cells with the usual potentials, a cutoff of 600 eV or four k-points moved an element's in r²SCAN by under 1% on average. No larger cell was tried, and no second code has repeated a film.", "lab_check": "Against seven measured couplings of Zn, Ga and O in crystalline oxides and hydroxides, r²SCAN's median miss was 20%, which misses our bar of 15%, LAK's 20% and HSE06's 18%. r²SCAN's were 20 to 26% too small at three Ga, 43% at the one Zn, and up to 17% too large at three O. With semicore potentials, which we tried afterwards, its median miss was 18%. We found none at In or H, or in a film.", "series": "Quadrupole couplings: added H atoms in amorphous In–Ga–Zn oxide (In:Ga:Zn = 10:1:1)", "cell": {"name": "cell 3, site 114", "atoms_with_no_defect": "In60 Ga6 Zn6 O105", "side_Å": 13.24, "film's_density_g/cm³": 6.57}, "charge": "+1", "hydrogen_is": "a hydroxyl", "atoms_within_4_Å_of_the_defect_or_described_below,_by_their_numbers_in_this_cell,_xyz_in_Å": "H 177: 0.00 0.00 0.00; O 134: 0.79 -0.67 0.06; O 144: -1.09 0.93 0.05; In 51: 1.76 -0.27 -1.77; In 35: -0.14 -2.16 1.38; O 140: -1.96 -1.69 0.34; In 7: -0.29 2.45 1.32; O 135: -0.36 -0.93 -2.64; O 173: 1.07 1.28 2.37; In 49: 2.61 -0.06 1.28; In 30: -2.53 0.09 1.44; O 86: 2.79 1.15 -0.36; In 34: -2.27 -1.38 -1.70; In 42: -1.93 2.07 -1.46; O 130: -1.15 -0.92 2.85; O 119: 1.66 -1.37 2.54; O 105: -0.23 3.47 -0.57; O 138: 1.44 1.47 -2.86; O 170: 0.83 -3.60 0.08; O 154: 3.36 -1.75 -0.18; O 114: -2.32 2.15 2.11; O 163: -3.24 0.52 -2.11; O 77: 1.88 -2.34 -2.53", "about_this_form": ["This form is a minimum in r²SCAN, but not in HSE06. Relaxing it in HSE06 in our DFT code led to another structure, with a move of 0.5 Å. All values here, HSE06's included, are at r²SCAN's structure.", "The film doesn't go back once this defect is undone, so its changes include a lasting rearrangement."], "nuclei": [{"nucleus": "²H of atom 177", "is": "a hydroxyl's H", "neighbours_(and_how_many_O_each_metal_has)": "nearest O at 1.037 and 1.43 Å; its O has In at 2.10 Å (6 O), In at 2.20 Å (6 O), In at 2.27 Å (6 O)", "C_Q_MHz": {"r²SCAN": 0.121, "LAK": 0.115, "HSE06": 0.12}, "η": {"r²SCAN": 0.15, "LAK": 0.16, "HSE06": 0.15}}, {"nucleus": "¹⁷O of atom 134", "is": "a hydroxyl's O", "neighbours_(and_how_many_O_each_metal_has)": "In at 2.10 Å (6 O), In at 2.20 Å (6 O), In at 2.27 Å (6 O); H at 1.037 Å", "from_the_defect_Å": 1.04, "in_the_perfect_film": "In at 2.01 Å (5 O), Ga at 2.04 Å (5 O), In at 2.12 Å (6 O), In at 2.20 Å (5 O)", "moved_from_there_Å": 0.85, "in_the_perfect_film_in_r²SCAN": {"C_Q_MHz": -1.94, "η": 0.89}, "C_Q_MHz": {"r²SCAN": 4.09, "LAK": 4.07, "HSE06": 4.18}, "η": {"r²SCAN": 0.35, "LAK": 0.49, "HSE06": 0.32}}, {"nucleus": "¹¹⁵In of atom 30", "is": "the most changed metal within 4 Å", "neighbours": "O at 2.15, 2.17, 2.18, 2.18, 2.22 and 2.22 Å; nearest metal In at 3.14 Å", "from_the_defect_Å": 2.91, "in_the_perfect_film": "O at 2.08, 2.10, 2.16, 2.20, 2.24 and 2.52 Å; nearest metal In at 3.18 Å", "moved_from_there_Å": 0.16, "in_the_perfect_film_in_r²SCAN": {"C_Q_MHz": -233, "η": 0.55}, "C_Q_MHz": {"r²SCAN": 81, "LAK": 78, "HSE06": 85}, "η": {"r²SCAN": 0.95, "LAK": 0.98, "HSE06": 0.96}}], "other_atoms_within_4_Å": {"columns": "the atom (and its neighbours), its distance from the defect in Å, C_Q in MHz in the perfect film in r²SCAN, the same here in r²SCAN, LAK and HSE06, and η here in r²SCAN", "rows": ["O 144 (In3, was In4) 1.43 2.69 -2.20 -2.05 -2.28 0.64", "In 51 (6 O, was 5 O) 2.51 -339 -165 -164 -172 0.82", "In 35 (6 O) 2.57 158 158 156 166 0.53", "O 140 (In3) 2.61 5.84 5.77 5.45 6.00 0.62", "In 7 (5 O) 2.80 238 186 184 195 0.53", "O 135 (In4) 2.82 -2.39 -2.65 -2.48 -2.82 0.72", "O 173 (In4, was In3) 2.90 -3.31 -3.22 -3.02 -3.39 0.41", "In 49 (6 O, was 5 O) 2.90 -282 -381 -380 -402 0.47", "O 86 (In2Ga) 3.04 4.52 3.69 3.37 3.88 0.57", "In 34 (5 O) 3.15 189 162 158 171 0.58", "In 42 (5 O) 3.18 -132 122 120 128 0.35", "O 130 (In3Ga) 3.21 -1.49 1.43 1.27 1.58 0.73", "O 119 (In4) 3.32 -3.11 -2.83 -2.66 -2.93 0.07", "O 105 (In4) 3.52 2.70 3.00 2.80 3.18 0.84", "O 138 (In4) 3.53 3.73 2.41 2.33 -2.52 0.97", "O 170 (In3Ga) 3.70 -3.06 -3.68 -3.56 -3.74 0.37", "O 154 (In2Ga, was In3Ga) 3.79 3.60 4.53 4.27 4.68 0.44", "O 114 (In3) 3.80 4.52 -3.91 -3.75 -4.08 0.85", "O 163 (In4) 3.90 1.81 1.69 1.53 1.80 0.39", "O 77 (In3Ga, was In2Ga) 3.93 4.42 2.67 2.58 2.73 0.59"]}, "run_times": ["r²SCAN ground state, with core levels and field gradients, in VASP, 2 runs (177 to 178 atoms): 698 to 848 s each on 16 vCPUs (AMD EPYC).", "LAK ground state, with core levels and field gradients, in VASP (178 atoms): 759 s on 16 vCPUs (Intel Xeon).", "HSE06 ground state, with core levels and field gradients, in VASP (178 atoms): 3,440 s on 16 vCPUs (Intel Xeon)."]}